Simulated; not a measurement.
{"formula": "C10H17N3O5", "space_group": "P-1", "property": "refractive index and optical absorption", "method": {"name": "r²SCAN+rVV10 by independent particles, moved to HSE06's gap, without excitons, local fields, phonons or spin–orbit coupling", "program": "dft", "known_error": "In our tests on three crystals of molecules or rare-gas atoms the refractive index was 6 to 9% too high, partly because their relaxed cells are denser than the measured ones."}, "notes": ["Local fields, which are strong in a molecule or a molecular ion, would lower the index most along its bonds, and can halve the birefringence, though they hardly changed a carbonate's.", "The onsets rest on HSE06's gap, which is too narrow in such crystals, and leave out excitons, which lower a real edge and so take back much of that error, or reverse it. In our two tests, that gap lay 0.3 and 0.4 eV above the measured edge of absorption.", "Coordinates of k are in the reciprocal axes of the conventional cell.", "The remaining notes are on the crystal's structure and ground state.", "In a crystal of molecules, the gap in r²SCAN+rVV10 was typically 35 to 45% narrower than by G₀W₀ in our tests."], "structure": {"cell": {"a": 7.349, "b": 8.458, "c": 10.646, "alpha": 109.74, "beta": 102.66, "gamma": 100.32}, "sites": [["C", "2i", 0.0307, 0.2141, 0.0029], ["C", "2i", 0.0496, 0.7862, 0.2602], ["C", "2i", 0.086, 0.1296, 0.7794], ["C", "2i", 0.0883, 0.7863, 0.4054], ["C", "2i", 0.1256, 0.1295, 0.9125], ["C", "2i", 0.1437, 0.7099, 0.1645], ["C", "2i", 0.3029, 0.6277, 0.2038], ["C", "2i", 0.3745, 0.7336, 0.8196], ["C", "2i", 0.4395, 0.1353, 0.3102], ["C", "2i", 0.4404, 0.6992, 0.6899], ["H", "2i", 0.0386, 0.3383, 0.4221], ["H", "2i", 0.0606, 0.2202, 0.1092], ["H", "2i", 0.1439, 0.4379, 0.3451], ["H", "2i", 0.1559, 0.0638, 0.7052], ["H", "2i", 0.2273, 0.0631, 0.946], ["H", "2i", 0.1899, 0.4823, 0.7403], ["H", "2i", 0.2431, 0.5933, 0.9165], ["H", "2i", 0.258, 0.7973, 0.8144], ["H", "2i", 0.2737, 0.2481, 0.4247], ["H", "2i", 0.3138, 0.071, 0.4553], ["H", "2i", 0.3081, 0.0759, 0.2204], ["H", "2i", 0.3129, 0.641, 0.5968], ["H", "2i", 0.4094, 0.5068, 0.8488], ["H", "2i", 0.4734, 0.3947, 0.3157], ["H", "2i", 0.4778, 0.9595, 0.6902], ["H", "2i", 0.4927, 0.2594, 0.527], ["H", "2i", 0.4938, 0.8145, 0.9148], ["O", "2i", 0.0217, 0.3361, 0.5814], ["O", "2i", 0.0887, 0.3221, 0.3414], ["O", "2i", 0.2161, 0.913, 0.5029], ["O", "2i", 0.321, 0.6045, 0.3169], ["O", "2i", 0.4042, 0.5918, 0.1236], ["N", "2i", 0.1029, 0.7098, 0.0356], ["N", "2i", 0.2989, 0.567, 0.8322], ["N", "2i", 0.3769, 0.1808, 0.4383]], "relaxed_in": "r²SCAN+rVV10", "starting_structure": "a measured one from the Crystallography Open Database"}, "values": {"refractive_index_at_long_wavelengths": 1.66, "electronic_permittivity": 2.75, "refractive_index_at_589_nm": 1.68, "refractive_index_at_589_nm_by_polarisation": {"at 47° from b": 1.56, "at 28° from a": 1.72, "at 12° from c": 1.76}, "birefringence_at_long_wavelengths": 0.182, "birefringence_at_589_nm": 0.201, "abbe_number": 35, "onset_of_direct_absorption_at_1_per_μm_eV": 4.67, "onset_above_band_gap_eV": 0.03, "onset_of_direct_absorption_at_10_per_μm_eV": 4.85, "direct_absorption_at_589_nm_per_μm": 0, "efficiency_of_an_ideal_solar_cell_0.5_μm_thick_by_direct_absorption_percent": 0.0}, "ground_state": {"method": "r²SCAN+rVV10", "program": "dft", "energy_above_hull_meV_per_atom": 125, "magnetic_order": "none"}, "notes_on_the_results": {"notes": ["Every transition is moved up by 1.16 eV, which makes the least direct gap 4.67 eV, as in HSE06. The band gap in HSE06 is 4.64 eV, and without phonons nothing is absorbed between the two.", "The transition across r²SCAN+rVV10's least direct gap, at the zone-boundary point k = (0.5, −0.5, 0.5), is weak: its Kane energy 2|p|²/m is 0.06 eV, as a mean over polarisations. The first transition at that point whose mean Kane energy is 1 eV or more lies 1.16 eV higher.", "Some polarisation reaches 1 per μm at 4.67 eV, and at 5.53 eV all of them do, a spread of 0.87 eV. The first polarisation lies at 27° from b and the last at 39° from b, 58° apart.", "Up to 12 eV, the mean ε₂, smoothed by 0.1 eV, has 5 peaks, of which the lowest in energy and the most prominent are 0.62 at 4.9 eV, 2.8 at 5.8 eV, 1.6 at 7.3 eV and 1.9 at 8.2 eV."]}, "run_times": {"this_property": ["HSE06 single point with band energies (70 atoms, 12 k-points, bands at 7 k-points): 69 s on 16 vCPUs (Intel Xeon).", "r²SCAN+rVV10 single point with independent-particle optics (70 atoms, 36 k-points, 255 bands, k·p interpolation between the k-points): 32 s on 16 vCPUs (AMD EPYC).", "r²SCAN+rVV10 single point with independent-particle optics (70 atoms, 36 k-points, 1 k-point for the optics, 100 empty bands): 56 s on 16 vCPUs (Intel Xeon).", "Together these used 42 vCPU-minutes."]}}